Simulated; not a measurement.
{"material": "amorphous W₆₁Si₁₇Zr₁₃Ti₉", "nominal_atomic_percent": {"Si": 17.0, "Ti": 9.0, "W": 61.0, "Zr": 13.0}, "how_its_cells_were_made": "The learned potential PET-MAD-S 1.6 cooled 6 melts of about 100 atoms (starting temperature 3000 to 3600 K) at 33 to 40 K/ps, with its pressure corrected to DFT's, to 45% of their starting temperature, and then to 300 K in a few ps. VASP, in r²SCAN at one k-point, without spin, then relaxed each glass's atoms and volume at 0 K. So fast a quench leaves more disorder than a real glass has, and the composition may really crystallise or unmix.", "cell": "Number 2 of 6. One cell's values scatter about the glass's.", "atoms_in_the_cell": {"Si": 17, "Ti": 9, "W": 61, "Zr": 13}, "structure": {"method": "A learned potential's quench, relaxed in r²SCAN by VASP.", "cubic_cell_side_angstrom": 11.851, "positions_angstrom": {"Si": [[3.63, 4.42, 6.5], [0.35, 10.08, 10.88], [5.82, 2.19, 4.13], [10.47, 7.28, 11.71], [10.3, 4.0, 5.56], [6.98, 7.22, 0.41], [3.68, 11.16, 2.08], [7.23, 6.88, 5.67], [7.47, 4.24, 11.47], [9.16, 10.76, 4.72], [8.57, 8.33, 4.19], [8.99, 9.39, 9.08], [11.13, 4.85, 8.2], [7.65, 5.12, 2.57], [2.05, 7.85, 4.63], [1.72, 5.85, 9.5], [5.85, 8.6, 10.54]], "Ti": [[6.85, 10.96, 9.73], [9.31, 5.94, 4.23], [9.49, 8.44, 6.64], [3.8, 7.39, 9.54], [2.79, 4.98, 11.6], [10.11, 1.44, 5.18], [11.27, 11.21, 3.23], [2.43, 2.17, 11.61], [7.76, 3.44, 5.7]], "W": [[0.38, 3.5, 3.87], [5.61, 5.87, 10.53], [4.73, 0.2, 11.67], [5.36, 5.13, 1.3], [3.34, 6.58, 2.64], [0.77, 8.9, 6.64], [4.29, 10.35, 9.26], [9.58, 4.91, 0.83], [0.14, 3.54, 0.6], [4.63, 7.14, 5.41], [0.08, 1.15, 7.81], [5.52, 11.46, 7.28], [11.27, 10.59, 8.58], [7.26, 0.65, 5.37], [8.56, 10.01, 2.36], [2.28, 5.27, 4.59], [11.41, 1.54, 2.05], [9.7, 3.42, 3.04], [1.84, 9.06, 2.14], [9.35, 2.11, 0.39], [5.35, 2.6, 6.65], [11.28, 10.97, 6.01], [0.92, 3.57, 6.61], [3.19, 9.76, 11.53], [7.52, 1.35, 7.98], [2.88, 1.95, 7.47], [4.4, 7.61, 0.6], [9.03, 7.35, 1.86], [7.16, 1.79, 10.66], [4.5, 1.96, 2.05], [7.57, 11.84, 0.52], [7.05, 2.81, 1.81], [2.07, 1.27, 2.73], [8.57, 10.99, 7.21], [5.74, 5.57, 7.31], [1.03, 3.26, 9.46], [1.12, 1.16, 5.21], [1.85, 10.45, 4.44], [3.73, 9.33, 6.44], [3.65, 4.15, 9.0], [9.75, 3.49, 10.07], [8.51, 9.27, 11.53], [1.36, 11.47, 0.88], [2.08, 0.07, 9.88], [10.27, 11.4, 0.58], [9.3, 0.15, 9.9], [8.78, 5.55, 7.15], [4.99, 3.24, 11.34], [11.65, 1.16, 10.75], [11.52, 5.34, 10.74], [9.77, 2.63, 7.62], [11.22, 9.14, 1.24], [3.17, 2.81, 4.66], [2.09, 11.27, 7.2], [4.83, 1.45, 9.3], [8.78, 0.84, 2.87], [1.9, 9.15, 9.04], [6.12, 11.79, 2.79], [2.69, 4.02, 2.17], [5.96, 9.79, 0.9], [4.15, 9.17, 3.5]], "Zr": [[4.14, 0.16, 4.88], [0.22, 6.06, 2.25], [6.91, 3.86, 8.86], [11.63, 6.33, 5.85], [6.43, 8.43, 7.93], [8.45, 6.51, 10.04], [11.2, 8.61, 4.0], [1.42, 7.57, 11.56], [11.25, 7.65, 8.95], [5.32, 4.74, 4.16], [2.46, 6.68, 7.15], [6.48, 9.77, 5.16], [6.32, 7.47, 2.98]]}}, "density": {"method": "The volume that VASP's r²SCAN gave after the learned potential's quench.", "known_error": "Against 31 measured amorphous metals it was 3% high on average, and its root-mean-square error in a change was 9%.", "g_per_cm3": 13.3}, "resistivity": {"method": "Calculated by the Kubo–Greenwood formula, in r²SCAN without spin, by our plane-wave PAW DFT code, at 500 eV on a shifted 3×3×3 mesh. The formula's delta function is broadened to a half-width of 0.1 eV at 1/e of its height. The conductivity is averaged over the axes. The structure is VASP's relaxed one, with no thermal motion, so the temperature enters only by the Fermi function. Spin–orbit coupling, localisation beyond the cell, and a real sample's impurities, voids and surfaces are left out.", "known_error": "It narrowly missed our bar on 93 measured amorphous metals with under 40% of Mn, Fe and Co. It was about 10% low on average, and the root-mean-square error of the logarithm was 26% (32% among films), against 53% for one constant. By a split made afterwards, the 71 that are based on transition metals give 21% against 28%, with 83% of clearly different pairs in the right order, where our bar is 85%. All ten that measure over 300 µΩ cm came out at 0.4 to 0.7 of that. Only one of the 93 held nitrogen, and none was a boride or phosphide of an early transition metal.", "cautions": ["Some of these results are doubtful; see the notes after them."], "at_300_k_microohm_cm": 179.0, "at_other_broadenings_microohm_cm": {"0.05 eV": 179.0, "0.2 eV": 173.0, "0.4 eV": 162.0}, "notes_on_the_results": {"cautions": ["In this cell, the program found no broadening at which the conductivity is level at 300 K.", "Among the checked alloys that were calculated at 100 to 200 µΩ cm, one constant did as well as this method (22%), so a small difference from another such alloy may not be real."]}}, "density_of_states": {"method": "Our sums over the same levels, in r²SCAN without spin, by our plane-wave PAW DFT code, each broadened by exp(−x²/s²) with s = 0.15 eV, and counting both spins.", "known_error": "It wasn't checked against measurements. A measured Sommerfeld coefficient is larger than the bare one, by the electrons' coupling to vibrations and spins.", "at_the_fermi_level_per_ev_and_atom": 0.66}, "run_times": ["r²SCAN ground state and Kubo–Greenwood sums in our DFT code (100 atoms): 309 s on 16 vCPUs (AMD EPYC)."]}